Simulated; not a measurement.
{"material": "amorphous Hf₅₁Zr₂₉Y₁₂Ti₈ oxide", "nominal_atomic_percent": {"Hf": 17.35, "O": 65.99, "Ti": 2.72, "Y": 4.08, "Zr": 9.86}, "how_its_cells_were_made": "The learned potential PET-MAD-S 1.6 cooled 6 melts of about 101 atoms (starting temperature 4300 to 4500 K) at 95 to 99 K/ps, with its pressure corrected to DFT's, to 45% of their starting temperature, and then to 300 K in a few ps. VASP, in r²SCAN+rVV10 without spin, then relaxed each glass's atoms and volume at 0 K. Springs kept the hot anions from pairing. So fast a quench leaves more disorder than a real glass has, and the composition may really crystallise or unmix.", "cell": "Number 6 of 6. One cell's values scatter about the glass's.", "atoms_in_the_cell": {"Hf": 18, "O": 68, "Ti": 3, "Y": 4, "Zr": 10}, "structure": {"method": "A learned potential's quench, last relaxed in r²SCAN+rVV10 by our DFT code.", "cubic_cell_side_angstrom": 10.92, "positions_angstrom": {"Hf": [[2.15, 0.18, 5.55], [6.4, 5.67, 7.34], [8.14, 8.5, 7.22], [0.02, 1.0, 2.39], [1.27, 4.42, 3.27], [0.47, 8.32, 6.3], [6.34, 7.43, 4.31], [3.38, 1.74, 3.1], [0.58, 6.06, 0.07], [3.6, 2.09, 7.4], [1.47, 9.73, 9.69], [6.85, 9.23, 10.54], [4.87, 6.65, 1.57], [9.85, 8.92, 0.95], [7.11, 2.13, 4.05], [7.59, 5.98, 10.42], [9.7, 5.93, 7.97], [3.82, 6.94, 9.71]], "O": [[4.36, 10.67, 3.09], [5.84, 7.38, 10.56], [2.02, 7.02, 6.68], [3.64, 1.78, 1.16], [10.43, 7.13, 1.71], [6.17, 4.83, 9.2], [8.3, 7.83, 0.14], [5.28, 5.78, 3.48], [0.53, 10.25, 1.33], [7.32, 1.04, 5.67], [8.83, 10.46, 6.83], [10.2, 5.03, 3.12], [8.18, 3.78, 10.39], [3.32, 4.02, 6.76], [9.53, 9.24, 2.99], [7.78, 6.88, 8.5], [9.7, 2.12, 7.58], [0.78, 3.75, 5.17], [4.23, 5.34, 0.22], [3.82, 0.08, 6.99], [9.69, 1.23, 3.94], [0.98, 7.83, 4.26], [5.24, 2.58, 3.8], [2.91, 10.47, 10.9], [0.67, 3.97, 10.74], [7.18, 7.07, 6.08], [8.07, 6.57, 3.63], [2.04, 6.04, 9.61], [9.38, 8.46, 5.39], [5.7, 2.1, 7.99], [0.44, 8.26, 10.5], [9.7, 5.8, 10.0], [5.82, 4.48, 5.91], [4.89, 6.98, 7.95], [3.5, 7.89, 0.57], [4.61, 7.61, 5.44], [2.57, 5.53, 4.62], [1.86, 0.3, 3.46], [7.41, 0.46, 2.87], [0.2, 0.45, 9.48], [3.18, 8.72, 8.87], [1.71, 5.5, 1.63], [6.23, 9.49, 6.95], [10.54, 6.12, 5.96], [3.29, 2.2, 9.38], [3.26, 3.79, 2.91], [3.45, 7.67, 3.02], [6.93, 9.39, 4.33], [0.17, 10.43, 5.55], [5.55, 10.49, 9.28], [8.3, 4.67, 7.31], [8.06, 3.83, 4.49], [1.54, 1.43, 7.07], [9.75, 1.71, 0.92], [10.05, 7.92, 7.82], [2.71, 9.17, 5.58], [6.93, 5.62, 1.35], [7.89, 9.63, 8.91], [5.91, 2.31, 10.88], [3.26, 1.89, 5.17], [7.61, 2.89, 2.14], [5.99, 8.28, 2.29], [8.4, 10.31, 0.56], [5.92, 10.68, 0.87], [1.21, 2.58, 2.4], [1.09, 9.65, 7.73], [7.87, 1.43, 9.46], [0.13, 4.41, 7.89]], "Ti": [[2.87, 7.43, 4.68], [6.71, 3.03, 9.45], [6.02, 10.09, 2.73]], "Y": [[2.61, 9.45, 1.95], [10.14, 2.76, 9.77], [2.78, 3.73, 0.4], [9.67, 3.53, 5.95]], "Zr": [[6.96, 0.35, 7.77], [8.82, 10.39, 4.64], [4.27, 8.92, 7.12], [7.73, 1.34, 0.78], [10.68, 0.42, 7.51], [8.23, 4.74, 2.69], [10.01, 7.24, 3.72], [4.35, 4.3, 4.66], [1.56, 5.04, 6.59], [4.4, 0.81, 10.44]]}}, "density": {"method": "The volume that VASP's r²SCAN+rVV10 gave after the learned potential's quench.", "known_error": "It was 4% from the measured density (root mean square) in 45 oxide glasses and dense films.", "g_per_cm3": 7.28}, "thermal_conductivity": {"method": "Calculated by the harmonic theory of Allen and Feldman, in r²SCAN+rVV10 without spin, by our plane-wave PAW DFT code. That relaxed the cell's atoms again at its volume, to 0.003 eV/Å, and found its force constants by perturbation theory, at 500 eV and Γ. They were interpolated to 4×4×4 wavevectors, with the long-ranged forces of the Born charges. A mode's diffusivity sums its couplings to the others by the heat flux, and we gave that sum's delta function a Gaussian's standard deviation of 1.1 meV, which is four spacings of the lower half of the modes. The modes have Bose–Einstein statistics, and the structure is frozen at every temperature. Anharmonicity, the long free paths of sound waves, any electrons' heat and a film's interfaces are left out.", "known_error": "It usually reads low, and it failed its check on films. For about 55 bulk oxide glasses at room temperature, it gave a median 0.8 of the measured value, and 0.65 to 1.1 for eight in ten. About a quarter of those were measured as diffusivities, which we multiplied by our own heat capacities. For 19 oxide and nitride films the median was 0.8 too, but that range was 0.5 to 1.6, and it predicted the changes between one laboratory's films no better than assuming none. In–Zn and In–Ga–Zn oxides read 0.45 to 0.75, and no oxide of Hf or Zr could be checked. Other temperatures are nearly unchecked, and the cold values can be much lower still, as Si₃N₄'s was at 100 K.", "at_300_k_w_per_m_k": 0.87, "along_x_y_and_z_at_300_k_w_per_m_k": [0.868, 0.875, 0.866], "by_temperature_w_per_m_k": {"100 K": 0.419, "150 K": 0.588, "200 K": 0.714, "250 K": 0.805, "300 K": 0.87, "400 K": 0.95, "500 K": 0.995, "600 K": 1.02}}, "dielectric_response": {"method": "Perturbation theory in r²SCAN+rVV10 by our DFT code, on a shifted 2×2×2 mesh, with the ions' part from the harmonic modes at Γ. One soft mode can dominate that part in a cell.", "known_error": "These weren't themselves checked against measurements. In 356 oxide cells both constants were a median 2% above those of a method in VASP, whose static constant erred by about 25% against measured oxides. That one was 1.6 to 1.8 times too high for five of nine films with much La or Zr, and only 0.4 to 0.6 of the four highest measured constants, those of Nb₂O₅, SrTa₂O₆, LaLuO₃ and a bismuth borate.", "electronic_dielectric_constant": 4.46, "static_dielectric_constant": 22.2, "mean_born_charges_e": {"Hf": 5.0, "O": -2.52, "Ti": 4.68, "Y": 4.0, "Zr": 5.15}}, "run_times": ["r²SCAN+rVV10 relaxation, perturbation theory with a field and Allen–Feldman sums in our DFT code (103 atoms): 849 s on 16 vCPUs (AMD EPYC)."]}